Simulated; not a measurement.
{"material": "amorphous Si₆₈Al₃₂ oxynitride with 68% N", "family": "silicate glasses and oxynitrides", "design": {"base": "Si", "second": "Al", "second_percent": 32, "third": null, "third_percent": 0, "fourth": null, "fourth_percent": 0, "nitrogen": 68}, "nominal_atomic_percent": {"Al": 13.48, "N": 39.35, "O": 18.52, "Si": 28.65}, "method": "One cell of this glass, which learned potentials quenched from the melt and DFT then relaxed. One cell's values scatter about the glass's. Springs kept the hot anions from pairing. So fast a quench leaves more disorder than a real glass has, and the composition may really crystallise or unmix. VASP then calculated the cells in r²SCAN+rVV10 at one k-point, without spin. A cell counts as relaxed if no force is over 0.15 eV/Å. A learned potential proposes how the ions follow a strain or a field, and directions in which it slides are pinned. That can leave one cell's modulus a fifth too high. The moduli are Voigt's averages, an upper bound. Neighbours are counted within 1.32 times the cation's usual distance to its three nearest anions, and their means are over the cations. The mean bond length averages each kind of bond's median. The formation energy is from the elements' crystals and molecules, whose runs had their own cutoff and k-meshes, with no correction. The electrons' responses are plain r²SCAN's. The spectrum is of independent electrons on a finer mesh, with the empty bands raised by HSE06's shift. Tauc's line is fitted where α is 30,000 to 200,000 per cm, and no gap is given where it ends well below the cells' lowest transitions. The index is at 633 nm, from ε∞ in a finite field, with that spectrum's dispersion.", "check_against_measurements": {"summary": "Against measurements on dense films and bulk glasses of oxides and oxynitrides, this method's mean error, and its root-mean-square error in a change, were: density 1% low and 5% (45 cases); Young's modulus 18% low and 21% (29 cases); index 1% high and 3% (34 cases); dielectric constant κ 3% low and 37% (76 cases); Tauc gap 13% low and 23% (31 cases, and 1 with no value). Over amorphous materials of all sorts, they were 1% high and 2% for 50 bond lengths, and 1% high and 13% for 53 coordination numbers. No formation energy or thermal conductivity was compared.", "properties": {"density": {"bar": "met", "least_change_taken_as_resolved": "12%"}, "Young's modulus": {"bar": "missed, with an error in a change of 21% (23% among films), against a bar of 11% and 64% for predicting no change", "least_change_taken_as_resolved": "26%"}, "refractive index": {"bar": "missed, with an error in a change of 4.1% among films, against a bar of 3.5% and 19% for predicting no change", "least_change_taken_as_resolved": "7%"}, "dielectric constant κ": {"bar": "missed, with an error in a change of 37% (45% among films), against a bar of 15% and 90% for predicting no change", "least_change_taken_as_resolved": "45%"}, "Tauc gap": {"bar": "missed, with an error in a change of 23%, against a bar of 9% and 39% for predicting no change", "least_change_taken_as_resolved": "26%"}, "mean bond length": {"bar": "missed, with an error in a change of 2.7% among films, against a bar of 2% and 22% for predicting no change", "least_change_taken_as_resolved": "4%"}, "mean coordination number": {"bar": "missed, with an error in a change of 13% (15% among films), against a bar of 10% and 69% for predicting no change", "least_change_taken_as_resolved": "17%"}}}, "atoms_in_the_cell": {"Al": 13, "N": 39, "O": 19, "Si": 29}, "density_g_per_cm3": 2.738, "youngs_modulus_gpa": 174.06, "mean_coordination": 4.0, "mean_bond_length_angstrom": 1.754, "formation_energy_ev_per_atom": -1.681, "static_dielectric_constant": 7.086, "refractive_index": 1.832, "tauc_gap_ev": 4.944, "bulk_modulus_gpa": 119.21, "shear_modulus_gpa": 69.256, "electronic_dielectric_constant": 3.278, "hse06_gap_between_levels_at_gamma_ev": 4.447, "failures": [], "structure_from_the_learned_potential": {"cubic_cell_side_angstrom": 10.707, "positions_angstrom": {"Al": [[2.15, 3.014, 4.599], [5.165, 4.563, 0.342], [4.36, 3.648, 3.265], [6.499, 7.683, 8.435], [8.056, 8.171, 3.983], [7.927, 3.474, 9.897], [10.285, 6.761, 4.853], [7.913, 10.126, 7.857], [2.544, 4.472, 7.235], [5.743, 4.721, 7.711], [0.205, 1.861, 0.19], [0.566, 9.749, 0.612], [2.472, 10.438, 6.225]], "N": [[2.54, 9.756, 3.294], [3.812, 2.19, 10.039], [2.148, 8.609, 5.887], [6.755, 4.748, 6.063], [0.567, 0.62, 1.72], [1.143, 0.308, 7.412], [3.535, 4.822, 9.994], [10.552, 0.033, 9.883], [5.128, 6.257, 1.312], [6.653, 7.011, 3.788], [5.067, 2.581, 4.854], [1.378, 3.243, 0.442], [8.608, 1.058, 8.037], [7.851, 2.033, 5.653], [1.048, 7.23, 3.825], [1.731, 3.178, 8.398], [3.937, 7.797, 3.602], [1.429, 8.638, 8.589], [9.509, 5.189, 5.663], [2.64, 1.838, 6.041], [1.594, 4.432, 5.64], [10.493, 2.58, 6.529], [6.225, 8.301, 10.187], [9.162, 2.215, 10.498], [7.211, 3.983, 3.67], [5.255, 3.039, 1.649], [8.471, 3.841, 7.971], [5.222, 1.353, 7.636], [7.756, 10.025, 4.151], [6.093, 3.727, 9.393], [2.568, 3.766, 2.986], [7.389, 1.501, 2.854], [4.866, 5.225, 3.959], [3.56, 7.6, 10.033], [2.584, 6.253, 7.715], [6.363, 9.313, 7.545], [4.277, 3.646, 7.391], [8.061, 6.711, 7.691], [9.496, 9.195, 7.845]], "O": [[9.825, 1.037, 4.167], [0.13, 7.063, 6.811], [2.238, 9.851, 0.116], [3.891, 9.908, 8.668], [0.6, 5.557, 1.779], [1.535, 1.46, 3.775], [4.566, 8.966, 1.329], [4.216, 10.355, 6.101], [5.254, 6.319, 8.357], [7.823, 10.357, 9.862], [0.165, 8.212, 1.27], [7.244, 9.659, 1.598], [5.65, 0.508, 0.309], [3.398, 1.09, 1.785], [10.63, 3.172, 2.659], [9.021, 7.907, 5.469], [5.23, 10.424, 3.238], [7.542, 3.951, 0.914], [9.394, 7.066, 3.168]], "Si": [[6.68, 3.13, 5.08], [9.008, 0.81, 9.653], [2.136, 0.474, 2.539], [5.0, 10.319, 7.512], [2.808, 9.053, 9.551], [4.898, 2.604, 8.77], [2.349, 8.199, 4.237], [6.506, 5.424, 4.369], [3.593, 6.238, 9.066], [2.525, 3.411, 9.916], [4.906, 7.672, 0.386], [8.226, 0.954, 4.344], [0.275, 9.92, 8.37], [0.045, 1.615, 3.038], [1.307, 1.976, 7.253], [6.592, 9.826, 0.116], [4.543, 1.642, 0.77], [4.141, 9.294, 2.855], [5.035, 6.62, 3.042], [0.17, 7.036, 2.365], [8.282, 5.17, 6.908], [7.0, 3.103, 2.201], [1.25, 4.05, 1.96], [6.79, 10.578, 2.854], [0.028, 4.135, 5.98], [8.836, 2.379, 7.081], [1.676, 7.621, 7.21], [4.327, 2.176, 6.338], [9.308, 7.736, 7.096]]}}, "structure_relaxed_by_dft": {"cubic_cell_side_angstrom": 10.692, "positions_angstrom": {"Al": [[2.168, 2.993, 4.605], [5.166, 4.558, 0.336], [4.363, 3.636, 3.256], [6.485, 7.666, 8.413], [8.053, 8.151, 3.968], [7.919, 3.484, 9.872], [10.282, 6.762, 4.864], [7.892, 10.113, 7.859], [2.54, 4.464, 7.227], [5.722, 4.712, 7.704], [0.188, 1.848, 0.208], [0.571, 9.741, 0.618], [2.465, 10.436, 6.236]], "N": [[2.535, 9.737, 3.276], [3.797, 2.184, 10.024], [2.165, 8.607, 5.894], [6.737, 4.738, 6.054], [0.559, 0.624, 1.73], [1.125, 0.306, 7.418], [3.523, 4.813, 9.987], [10.524, 0.031, 9.888], [5.121, 6.25, 1.3], [6.648, 7.003, 3.779], [5.047, 2.573, 4.84], [1.366, 3.226, 0.451], [8.608, 1.052, 8.02], [7.836, 2.031, 5.644], [1.055, 7.224, 3.834], [1.721, 3.188, 8.387], [3.947, 7.797, 3.599], [1.41, 8.62, 8.59], [9.498, 5.179, 5.649], [2.63, 1.817, 6.049], [1.603, 4.426, 5.624], [10.479, 2.58, 6.512], [6.212, 8.288, 10.161], [9.137, 2.217, 10.495], [7.202, 3.979, 3.665], [5.254, 3.033, 1.64], [8.459, 3.833, 7.961], [5.227, 1.34, 7.628], [7.762, 10.008, 4.132], [6.081, 3.725, 9.381], [2.572, 3.738, 2.986], [7.393, 1.502, 2.842], [4.862, 5.219, 3.934], [3.541, 7.594, 10.025], [2.571, 6.242, 7.704], [6.357, 9.286, 7.509], [4.267, 3.623, 7.375], [8.045, 6.696, 7.679], [9.474, 9.18, 7.845]], "O": [[9.819, 1.027, 4.18], [0.129, 7.065, 6.788], [2.238, 9.865, 0.107], [3.875, 9.882, 8.626], [0.601, 5.544, 1.788], [1.543, 1.454, 3.786], [4.573, 8.965, 1.317], [4.211, 10.369, 6.066], [5.235, 6.305, 8.358], [7.791, 10.353, 9.83], [0.192, 8.202, 1.275], [7.239, 9.635, 1.586], [5.654, 0.522, 0.306], [3.401, 1.081, 1.788], [10.617, 3.174, 2.689], [9.002, 7.901, 5.464], [5.231, 10.421, 3.225], [7.536, 3.964, 0.907], [9.387, 7.068, 3.167]], "Si": [[6.664, 3.121, 5.071], [8.987, 0.816, 9.642], [2.134, 0.473, 2.536], [5.0, 10.295, 7.481], [2.798, 9.045, 9.533], [4.89, 2.592, 8.759], [2.362, 8.191, 4.24], [6.498, 5.42, 4.359], [3.572, 6.23, 9.06], [2.51, 3.408, 9.906], [4.897, 7.662, 0.378], [8.217, 0.95, 4.34], [0.258, 9.906, 8.373], [0.049, 1.613, 3.054], [1.293, 1.972, 7.255], [6.573, 9.81, 0.111], [4.535, 1.643, 0.768], [4.14, 9.291, 2.844], [5.039, 6.617, 3.031], [0.18, 7.027, 2.374], [8.273, 5.158, 6.897], [7.001, 3.108, 2.193], [1.253, 4.039, 1.969], [6.795, 10.562, 2.843], [0.033, 4.124, 5.94], [8.828, 2.376, 7.067], [1.673, 7.615, 7.206], [4.321, 2.145, 6.326], [9.286, 7.729, 7.09]]}}, "run_times": ["melt and quench on the learned potential PET-MAD-S 1.6, 6 runs (97 to 102 atoms): 6,593 to 8,324 s each on 4 vCPUs (AMD EPYC).", "r²SCAN+rVV10 relaxation in VASP, 6 runs (97 to 102 atoms): 225 to 381 s each on 16 vCPUs (AMD EPYC, Intel Xeon).", "r²SCAN response to a field in VASP, 4 runs (97 to 102 atoms): 371 to 1,039 s each on 16 vCPUs (AMD EPYC, Intel Xeon).", "r²SCAN+rVV10 force constants in VASP, 4 runs (97 to 102 atoms): 329 to 453 s each on 16 vCPUs (AMD EPYC, Intel Xeon).", "r²SCAN+rVV10 elastic constants in VASP, 6 runs (97 to 102 atoms): 447 to 758 s each on 16 vCPUs (AMD EPYC, Intel Xeon).", "HSE06 levels in VASP, 4 runs (97 to 102 atoms): 77 to 129 s each on 16 vCPUs (AMD EPYC, Intel Xeon).", "r²SCAN optical spectrum in VASP, 4 runs (97 to 102 atoms): 241 to 420 s each on 16 vCPUs (AMD EPYC, Intel Xeon)."]}